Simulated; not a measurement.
{"formula": "CaMnFeGe2", "space_group": "I-4m2", "property": "plasma frequency and Fermi velocity", "method": {"name": "r²SCAN", "program": "The DFT code and BoltzTraP2 26.3.1", "known_error": "In our tests on 28 metals, its plasma frequencies missed the measured ones by 13% in the median and were mostly too high, most of all in the magnets Fe and FeSn, at 1.7 and 2.6 times the measured."}, "notes": ["BoltzTraP2 interpolated the bands from 760 irreducible k-points. The sums over the Fermi surface are at 300 K, without spin–orbit coupling. The plasma frequency is Drude's, unscreened. All electrons are taken to have one mean free path λ, which isn't calculated. Correlations that make electrons heavier are left out.", "These are the figures of the magnetic order that is given, and can change much with that order.", "The remaining notes are on the crystal's structure and ground state.", "r²SCAN puts the magnetic metals Cr, Fe and Co too low in energy beside many of their compounds, so one that has been made can seem unstable, most of all where that element is among its competing phases.", "r²SCAN can give a metal moments that are too large, or that the real one lacks, and can choose the wrong order."], "caution": "Some of these results are doubtful; see the notes after them.", "structure": {"cell": {"a": 4.061, "c": 10.906}, "sites": [["Ca", "2a", 0, 0, 0], ["Mn", "2c", 0, 0.5, 0.25], ["Fe", "2d", 0, 0.5, 0.75], ["Ge", "4e", 0, 0, 0.3799]], "relaxed_in": "r²SCAN", "starting_structure": "a calculated one from the Materials Project"}, "values": {"plasma_frequency_eV": 1.18, "rms_fermi_velocity_1e5_m_per_s": 1.96, "resistivity_times_mean_free_path_1e-16_ohm_m2": 75.0, "lowest_plasma_frequency_eV": 0.38, "highest_plasma_frequency_eV": 1.42, "resistivity_times_mean_free_path_along_best_axis_1e-16_ohm_m2": 52.1, "resistivity_times_mean_free_path_along_worst_axis_1e-16_ohm_m2": 626}, "ground_state": {"method": "r²SCAN", "program": "dft", "energy_above_hull_meV_per_atom": 54, "magnetic_order": "antiferromagnetic"}, "notes_on_the_results": {"notes": ["The plasma frequency is 1.42 eV in the ab plane and 0.38 along c, with a root mean square of 1.18. On their own k-mesh, these sums have 0.25 states per eV and atom at the Fermi level.", "The resistivity times λ is 52.1 × 10⁻¹⁶ Ω m² in the ab plane and 626 along c, with a harmonic mean of 75.0.", "In this method it has few carriers, whose number rests on a slight overlap of the bands, so these figures are only rough."]}, "run_times": {"this_property": ["r²SCAN single point with band energies, 7 runs (10 atoms, 486 k-points, spin-polarised): from 22 s (bands at 50 k-points) to 96 s (bands at 760 k-points) on 16 vCPUs (AMD EPYC), summing to 6.0 min.", "BoltzTraP2, band interpolation and Boltzmann transport, 4 runs (10 atoms, 16 bands): from 4 s (50 irreducible k-points) to 10 s (760 irreducible k-points) on 4 vCPUs (AMD EPYC), summing to 25 s.", "Together these used 97 vCPU-minutes."]}}